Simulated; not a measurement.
{"formula": "Ba3Pd4Bi2Sb2", "space_group": "P-3m1", "property": "electric field gradients and quadrupole couplings", "method": {"name": "r²SCAN+rVV10", "program": "our DFT code", "known_error": "In our tests on 74 crystals, 83 quadrupole couplings of various elements lay typically 10% from the measured ones, and within 25% four times in five, though small ones can be far off."}, "notes": ["The gradients are for atoms at rest. Vzz is the tensor's principal value of largest size. A coupling is the size of eQVzz/h, for the isotope's tabulated quadrupole moment Q (Stone, IAEA, INDC(NDS)-0833, 2021, and for Bi arXiv:2503.19488). A site's number counts its element's sites in the structure's order. The gradients are calculated with harder PAW data than usual, which can change the gradients at elements other than Bi by about a tenth.", "Spin–orbit coupling is left out, which can move the gradients at and beside Bi and Sb. In our tests it moved some heavy elements' by next to nothing, and Bi's in Bi₂Se₃ by over half."], "caution": "Some of these results are doubtful; see the notes after them.", "structure": {"cell": {"a": 4.607, "c": 17.605}, "sites": [["Ba", "1a", 0, 0, 0], ["Ba", "2c", 0, 0, 0.267], ["Pd", "2d", "1/3", "2/3", 0.1375], ["Pd", "2d", "1/3", "2/3", 0.5576], ["Bi", "2d", "1/3", "2/3", 0.4074], ["Sb", "2d", "1/3", "2/3", 0.8624]], "relaxed_in": "r²SCAN+rVV10", "starting_structure": "a calculated one from the Alexandria database"}, "values": {"sites": {"Ba1": {"Vzz_1e21_V_per_m2": -5.72, "asymmetry": 0.0, "isotope": "137Ba", "quadrupole_coupling_size_MHz": 32.6, "highest_NQR_line_MHz": 16.3}, "Ba2": {"Vzz_1e21_V_per_m2": -2.69, "asymmetry": 0.0, "isotope": "137Ba", "quadrupole_coupling_size_MHz": 15.4, "highest_NQR_line_MHz": 7.69}, "Pd1": {"Vzz_1e21_V_per_m2": 8.25, "asymmetry": 0.0, "isotope": "105Pd", "quadrupole_coupling_size_MHz": 132, "highest_NQR_line_MHz": 39.5}, "Pd2": {"Vzz_1e21_V_per_m2": 4.22, "asymmetry": 0.0, "isotope": "105Pd", "quadrupole_coupling_size_MHz": 67.3, "highest_NQR_line_MHz": 20.2}, "Bi": {"Vzz_1e21_V_per_m2": -9.59, "asymmetry": 0.0, "Vzz_axis": "along c (towards a neighbouring Pd)", "isotope": "209Bi", "quadrupole_coupling_size_MHz": 97.9, "highest_NQR_line_MHz": 16.3}, "Sb": {"Vzz_1e21_V_per_m2": -15.5, "asymmetry": 0.0, "isotope": "121Sb", "quadrupole_coupling_size_MHz": 204, "highest_NQR_line_MHz": 61.1}}}, "ground_state": {"method": "r²SCAN+rVV10", "program": "our DFT code", "energy_above_hull_meV_per_atom": 95, "magnetic_order": "none"}, "notes_on_the_results": {"notes": ["At Bi, a coarser mesh of k-points changes the gradient by 17%.", "By Löwdin's projections, Bi's p orbital along the axis of Vzz holds 1.14 electrons, and the two across it 1.14 each on average. These counts move charge from anions to cations, so they compare only between sites with like neighbours, and to about 0.03 electron. In our tests an imbalance of under 0.2 electron followed the gradient poorly.", "The gradient at Pd1 and Pd2 is what is left of large parts that cancel. In our repeats of gradients over 0.3 × 10²¹ V/m² that passed our other checks, our DFT code's and VASP's sizes differed by over a quarter at 3 of 36 sites of Pd and 12 of 55 of Pt.", "At Ba1, Ba2, Pd1, Pd2 and Sb, a coarser mesh of k-points may change the gradient by up to a quarter, or by 0.04 × 10²¹ V/m² where it is small."]}, "run_times": {"this_property": ["Our DFT code, r²SCAN+rVV10 single point with electric field gradients, 2 runs (11 atoms, 800 eV cutoff): 51 s (363 k-points) and 60 s (784 k-points) on 16 vCPUs (Intel Xeon).", "Our DFT code, r²SCAN+rVV10 single point (11 atoms, 363 k-points): 10 s on 16 vCPUs (AMD EPYC).", "Together these used 32 vCPU-minutes."]}}